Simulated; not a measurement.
{"formula": "TlBe2F5", "space_group": "C2/c", "property": "large polarons", "method": {"name": "r²SCAN, by Fröhlich's model and Feynman's solution of it, from the band masses, the Born charges and the vibrations at Γ", "program": "dft", "known_error": "In our tests on six simple semiconductors and halides, the electrons' coupling lay within 20% of the value that follows from measurements in five (listed by Devreese, arXiv:cond-mat/0004497) and was half of it in CuCl (whose measured phonon we took from memory), and holes, edges of d or f bands and compounds of Pb, Bi or Po weren't tested."}, "notes": ["Spin–orbit coupling is left out. Where an edge is made of the levels of Tl, other than s levels, it can change that carrier's mass severalfold, and the other values change with the mass.", "Masses are in electron masses, at the polar phonons' energy from each band edge, and α is the Fröhlich coupling. The model leaves out short-range forces, which can trap a carrier whatever its α.", "Here k is in the reciprocal vectors of the cell that is given.", "The remaining notes are on the crystal's structure and ground state.", "Without spin–orbit coupling, the gap in r²SCAN of a halide of Tl or Pb is typically about 10% too narrow.", "With spin–orbit coupling a gap in r²SCAN is usually too narrow, so it needn't be nearer the real one than the gap without."], "caution": "Some of these results are doubtful; see the notes after them.", "values": {"electron_frohlich_coupling": null, "electron_polaron_binding_meV": null, "electron_polaron_mass_m_e": null, "hole_frohlich_coupling": null, "hole_polaron_binding_meV": null, "hole_polaron_mass_m_e": null, "mean_longitudinal_polar_phonon_meV": null}, "structure": {"cell": {"a": 8.053, "b": 4.634, "c": 12.253, "beta": 91.19}, "sites": [["Tl", "4a", 0, 0, 0], ["Be", "8f", 0.1675, 0.4791, 0.2034], ["F", "4e", 0, 0.5907, 0.25], ["F", "8f", 0.1701, 0.4948, 0.5815], ["F", "8f", 0.1892, 0.1564, 0.2398]], "relaxed_in": "r²SCAN", "starting_structure": "a calculated one from the Materials Project"}, "ground_state": {"method": "r²SCAN", "program": "dft", "energy_above_hull_meV_per_atom": 3, "magnetic_order": "none"}, "notes_on_the_results": {"notes": ["A vibration at Γ is imaginary, at 35i cm⁻¹, so the crystal would distort. That vibration's kinetic energy is 89% F.", "ε∞ is 2.24. What follows is for the undistorted crystal, and leaves out any vibration that stays imaginary with the long wave's own field. By the others, 1/ε∞ − 1/ε₀, as a mean over directions, is 0.372. The longitudinal polar modes that screen most lie between 11 and 118 meV. One mean stands for them only roughly. Of all this, only ε∞ counts as a value.", "Electrons, at Γ: the conductivity mass is 0.72, and α uses ⟨√m⟩² = 0.73. Summed over the polar modes, α is 8.70, and with a mean phonon of 25 meV the length √(ħ/2mω) is 14.4 Å. The polaron is bound by 273 meV, and its mass is 40. The polaron's binding and mass are unsure, since so strongly coupled a carrier may well trap itself and hop, which a large polaron's model doesn't describe. None of these numbers for the electrons counts as a value, since the crystal would distort.", "Holes, at a point near k = (1, 0.33, 0): their bands are flat in some direction, so they have no mass, and the model doesn't apply.", "The remaining notes are on the crystal's structure and ground state.", "The crystal's relaxation began in space group P2/c with 32 atoms in the primitive cell, and ended within 0.03 Å of the higher symmetry of space group C2/c."]}, "run_times": {"this_property": ["r²SCAN DFPT Γ-point phonons, permittivity and Born charges with their ground state (16 atoms, 50 k-points, further k-points of its own for the field's response): 52 s on 16 vCPUs (Intel Xeon).", "r²SCAN single point with band energies, 2 runs (16 atoms, 50 k-points): 11 s (bands at 105 k-points) and 12 s (bands at 197 k-points) on 16 vCPUs (Intel Xeon).", "r²SCAN single point with band energies (16 atoms, 50 k-points, bands at 1 k-point): 13 s on 4 vCPUs (Intel Xeon).", "Together these used 21 vCPU-minutes."]}}